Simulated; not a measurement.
{"step": "Ru(CH2C(CH)CH2)* → Ru* + CH2C(CH)CH2*", "face": "RuAl(110)", "about": "Part of a network of reactions for the thermal atomic layer deposition of RuAl on itself. The slab was cut from the crystal at rev-vdW-DF2's lattice (a = 2.993 Å), and is 6.3 Å thick, with its lowest 50% of atoms held and Al and Ru outermost. In rev-vdW-DF2 its surface energy is 42% above that of the lowest face that was tried, (100), at chemical potentials midway between those of the film's equilibria with its two neighbouring solids. In rev-vdW-DF2's tests of this slab with Cl, CO and an adatom, a finer k-mesh than the energies' moved an energy of adsorption by up to 0.007 eV (0.4%), a wider cell (where the site was the same) by 0.01 eV (0.6%), and more held layers by 0.05 eV (2.7%), where the percentages are of those energies' mean size. The clean slab has no moment in rev-vdW-DF2, but r²SCAN+rVV10 has a magnetic state that is 1 meV an atom lower, which isn't used.", "method": "Plane-wave PAW DFT in our DFT code. rev-vdW-DF2 made the structures and vibrations, from starts that learned potentials proposed, and r²SCAN+rVV10, optB88-vdW and RPBE are single points on those structures. optB88-vdW is close kin to rev-vdW-DF2, so their agreement shows little, and RPBE has no dispersion, so it binds large fragments too weakly. A star marks what is adsorbed. Each fragment is alone in its cell on a clean face, where a film that grows is crowded and rough. Energies are electronic, with no zero-point energy unless they say so. The slab is Al32Ru32, with its lowest 32 atoms held, in a cell of 1.01 nm² by 22.5 Å, with a dipole correction. Its k-mesh is 2×2 shifted for structures and 3×3 for energies, which are extrapolated from a Gaussian smearing of 0.2 eV. Each energy had a search for lower electronic states. rev-vdW-DF2's also tested for a magnet, and the other methods have spin only where it found one. Wavenumbers are with the slab held still, so by the reduced mass the stretch of a bond to one of its atoms is too low, by up to about half where that atom is much the lighter. Reactants and products are each at their lowest found, and apart, from runs that aren't among those timed here. Atoms count as bonded within 1.22 times the sum of their covalent radii plus 0.1 Å, and hollows of different stacking aren't told apart.", "search": "The learned potential PET-MAD began 32 scans, and refined the lowest, which it also tried at 24 other places. Another learned potential climbed from 32 copies of the lowest tops. A second search began from a low pose of Ru(CH2C(CH)CH2)* that DFT had relaxed, and DFT also tried pulling that apart. DFT tried 2 of the lowest paths, and a lower one may exist. Moves between sites and conformers are taken to be faster than the step. One calculator jumped between all these structures, which is the likely cause of any warning on its trajectory's energy.", "known_errors": ["Against 15 barriers of small molecules on Ru, Rh, Ir and NiAl, derived from measurements (three are those of functionals that match molecular beams, one of them RPBE), the mean absolute error was 0.41 eV (46% of the mean size) in rev-vdW-DF2, 0.50 (55%) in r²SCAN+rVV10, 0.35 (39%) in optB88-vdW and 0.16 (18%) in RPBE. On average rev-vdW-DF2 put the 7 from the gas 0.56 eV (77%) too low, the 5 splittings on the surface 0.29 eV (31%) too low and the 3 recombinations 0.28 eV (22%) too high. In rev-vdW-DF2, 29 differences between them of over 0.2 eV (0.87 on average) were 58% off, and 86% had the right sign. So rev-vdW-DF2 missed our pass mark (0.2 eV and 25%, with differences under 50% off and 85% right in sign). RPBE met it. Trends between faces are barely tested. No measured case had a halogen, a precursor or a large ligand, or was on Mo or a silicide.", "In all 26 whole reactions that were checked against tabulated enthalpies (of metal halides, carbonyls and RuO₄), all four methods put the way from the gaseous precursor to the film too far uphill, by a mean 1.6 to 1.9 eV a molecule (47% to 57% of the mean size). Their spread doesn't show this error, and how it's shared among the steps is unknown.", "A random 162 steps were searched again on PET-MAD alone, about three times as hard and from another seed. In rev-vdW-DF2 its top was over 0.1 eV lower (about 14% of a typical barrier) in 24, and that much higher in 11. Only 10 of the lower ones were converged saddles that lead to the products, and those were at most 0.5 eV lower.", "As a test of the program alone, VASP made r²SCAN+rVV10 single points on the same structures for 1099 steps of smaller fragments without spin. Its barriers differed from our DFT code's by a mean 0.004 eV (0.6% of their mean size), and by at most 0.03."], "outcome": "The top is a saddle that was converged on DFT's forces, with a negative curvature along its mode. DFT relaxations from its two sides gave the structures before and after it. Those could stop at 0.05 eV/Å, so either may be a shelf and no true minimum.", "top_above_the_reactants_eV": {"rev-vdW-DF2": 1.03, "r²SCAN+rVV10": 1.11, "optB88-vdW": 1.02, "RPBE": 1.09, "range": "0.09 eV, 8% of their mean size (0.09 eV without RPBE)"}, "reaction_energy_eV": {"rev-vdW-DF2": 0.56, "r²SCAN+rVV10": 0.56, "optB88-vdW": 0.56, "RPBE": 0.63, "range": "0.07 eV, 12% of their mean size (0.00 eV without RPBE)", "signs": "agree"}, "rates": {"about": "By transition-state theory, at kT/h over the highest in free energy of the top and the two sides, with no tunnelling, diffusion or count of equivalent paths. Where two fragments meet, a constant is per site, and is to be multiplied by both coverages. The adsorbate's atoms vibrate harmonically on a rigid slab, with imaginary modes and those under 50 cm⁻¹ raised to that, which understates the entropy of what is loosely bound.", "°C": [200, 300, 400], "forward": {"rev-vdW-DF2_zero_point_change_to_the_top_eV": 0.0, "rev-vdW-DF2_prefactor_over_the_top_at_300_°C_per_s": "5.3e+12", "log10_rate_constant_per_s": {"rev-vdW-DF2": [1.8, 3.7, 5.1], "r²SCAN+rVV10": [1.0, 3.0, 4.5], "optB88-vdW": [1.9, 3.8, 5.2], "RPBE": [1.1, 3.2, 4.6], "range": [0.9, 0.8, 0.7], "range_without_RPBE": [0.9, 0.8, 0.7]}}, "backward": {"rev-vdW-DF2_zero_point_change_to_the_top_eV": 0.0, "rev-vdW-DF2_prefactor_over_the_top_at_300_°C_per_s": "3.8e+12", "log10_rate_constant_per_s": {"rev-vdW-DF2": [7.6, 8.5, 9.1], "r²SCAN+rVV10": [6.7, 7.8, 8.5], "optB88-vdW": [7.8, 8.6, 9.2], "RPBE": [7.7, 8.6, 9.2], "range": [1.1, 0.8, 0.7], "range_without_RPBE": [1.1, 0.8, 0.7]}}}, "in_rev-vdW-DF2": {"apart": {"Ru(CH2C(CH)CH2)*": "Ru to 2 Al and 2 Ru; C to 1 Al and 2 Ru; C to 1 Ru (×2)", "Ru*": "Ru to 2 Al and 2 Ru", "CH2C(CH)CH2*": "C to 2 Ru; C to 1 Al and 1 Ru (×2); C to 1 Ru"}, "along_the_path": {"before": {"eV_against_the_top_on_the_structures_mesh": -0.75, "parting_Ru1–C2_Å": 1.97, "bonded": "Ru to 1 Al and 2 Ru; C to 1 Al; C to 1 Ru (×2); C to 1 Al and 1 Ru"}, "top": {"eV_against_the_top_on_the_structures_mesh": 0.0, "parting_Ru1–C2_Å": 3.01, "bonded": "Ru to 2 Al and 2 Ru; C to 1 Al and 1 Ru; C to 1 Ru (×3)"}, "after": {"eV_against_the_top_on_the_structures_mesh": -0.35, "parting_Ru1–C2_Å": 3.89, "bonded": "Ru to 2 Al and 2 Ru; C to 1 Al and 2 Ru; C to 1 Ru (×2); C to 1 Al and 1 Ru"}}, "at_the_top": {"bonds_to_the_slab_Å": {"Ru1–Ru(s)": [2.33, 2.36], "Ru1–Al(s)": [2.46, 3.02], "C2–Ru(s)": [2.04], "C2–Al(s)": [2.23], "C4–Ru(s)": [2.11], "C5–Ru(s)": [2.29], "C8–Ru(s)": [2.27]}, "own_bonds_Å": {"C2–C4": 1.48, "C4–C5": 1.44, "C4–C8": 1.45}, "bader_charge_e": -1.44, "bader_charges_e": {"Ru1": -0.47, "C2": -0.54, "C4": -0.07, "C5": -0.25, "C8": -0.24}, "work_function_eV": {"clean": 4.91, "with_it": 4.25}, "d_band_centre_of_the_bonded_atoms_when_clean_eV": -0.83, "largest_move_of_a_slab_atom_Å": 0.25, "wavenumbers_cm-1": "119i 108 134 151 184 210 307 317 399 425 443 490 622 748 771 835 903 949 966 991 1046 1249 1278 1399 1416 2905 2921 2974 3055 3066", "structure_Å": "Ru1 0.00 0.00 1.67; C2 -2.08 2.17 1.74; H3 -1.36 2.43 2.53; C4 -3.30 1.41 2.11; C5 -3.41 -0.03 2.14; H6 -2.48 -0.60 2.23; H7 -4.26 -0.47 2.66; C8 -4.59 2.07 2.14; H9 -4.60 3.15 2.29; H10 -5.41 1.56 2.67; Al(s) -1.46 0.99 -0.05; Al(s) 2.07 -1.53 0.09; Ru(s) 1.25 1.00 -0.02; Ru(s) -0.55 -1.57 -0.01; Ru(s) -2.22 3.39 0.12; Ru(s) -4.10 0.98 0.20"}}, "run_times": ["a search for a fragment's poses with the learned potential PET-MAD (74 atoms): 526 s on 16 vCPUs (AMD EPYC).", "a search for a step's saddles with the learned potential PET-MAD, 2 runs (74 atoms): 299 to 415 s each on 16 vCPUs (AMD EPYC, Intel Xeon).", "rev-vdW-DF2 search for a saddle and its ends in our DFT code, with the learned potential PET-MAD choosing the steps, 4 runs (74 atoms): 445 to 1,803 s each on 16 vCPUs (AMD EPYC, Intel Xeon).", "rev-vdW-DF2 relaxation of a slab in our DFT code (64 atoms): 22 s on 16 vCPUs (AMD EPYC).", "rev-vdW-DF2 single point on a slab in our DFT code, with a search for lower electronic states, 3 runs (64 to 74 atoms): 40 to 566 s each on 16 vCPUs (Intel Xeon).", "r²SCAN+rVV10 single point on a slab in our DFT code, with a search for lower electronic states, 2 runs (64 to 74 atoms): 60 to 98 s each on 16 vCPUs (AMD EPYC).", "optB88-vdW single point on a slab in our DFT code, with a search for lower electronic states, 2 runs (64 to 74 atoms): 61 to 111 s each on 16 vCPUs (Intel Xeon).", "RPBE single point on a slab in our DFT code, with a search for lower electronic states, 2 runs (64 to 74 atoms): 22 to 40 s each on 16 vCPUs (Intel Xeon).", "searches for saddles and their ends with a learned potential, and not DFT (74 atoms): 18 s on one shared H100.", "rev-vdW-DF2 force constants of an adsorbate by finite differences in our DFT code, 2 runs (74 atoms): 335 to 543 s each on 16 vCPUs (AMD EPYC, Intel Xeon)."]}